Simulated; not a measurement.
{"formula": "ScPaSe4", "space_group": "C2/m", "property": "spin–orbit splittings at the band edges", "method": {"name": "r²SCAN with spin–orbit coupling", "program": "dft", "known_error": "In our tests on 11 semiconductors with no atom heavier than tellurium, r²SCAN's split-off energies were typically 5% under the measured ones (in Carrier and Wei, arXiv:cond-mat/0403409), while its gaps are usually too narrow, and its spin splittings have had only one test against measurement (Sakano et al., arXiv:1205.3005)."}, "notes": ["The bands, and so the gap, were made self-consistent with spin–orbit coupling, with no atom moved.", "The crystal has an inversion, which with time reversal keeps every level twofold, so no band's spins are split.", "Coordinates of k are in the reciprocal axes of the conventional cell.", "The remaining notes are on the crystal's structure and ground state.", "Few compounds of Pa have been made, so a missing competing phase is likelier than usual.", "The gap in r²SCAN+rVV10 is typically 20 to 30% too narrow, by our tests.", "With spin–orbit coupling a gap in r²SCAN+rVV10 is usually too narrow, so it needn't be nearer the real one than the gap without."], "structure": {"cell": {"a": 14.081, "b": 4.045, "c": 6.788, "beta": 119.09}, "sites": [["Sc", "2a", 0, 0, 0], ["Pa", "2d", 0, 0.5, 0.5], ["Se", "4i", 0.1251, 0, 0.7967], ["Se", "4i", 0.38, 0, 0.7167]], "relaxed_in": "r²SCAN+rVV10", "starting_structure": "a calculated one from the Alexandria database"}, "values": {"r²SCAN_gap_without_the_coupling_eV": 1.15, "r²SCAN_gap_with_the_coupling_eV": 1.02, "valence_top_at": "zone-boundary point k = (1, 0, −0.5)", "conduction_bottom_at": "zone-boundary point k = (0.5, 0.5, 0)", "valence_spin_splitting_meV": 0, "valence_spin_splitting_coefficient_α_eV_Å": 0, "conduction_spin_splitting_meV": 0, "conduction_spin_splitting_coefficient_α_eV_Å": 0}, "ground_state": {"method": "r²SCAN+rVV10", "program": "dft", "energy_above_hull_meV_per_atom": 22, "magnetic_order": "none"}, "notes_on_the_results": {"notes": ["Without the coupling, the conduction edge at the zone-boundary point k = (0, 0, 0.5) has three levels within 350 meV. With it, the second pair of levels there lies 350 meV higher than the first, and the third 488 meV higher. The closest fit to one threefold level has a split-off energy of 302 meV. That doesn't count as a value, since they may be unrelated f levels of Pa.", "Without the coupling, the valence edge isn't a threefold level that lies clear of the other bands, so it gets no split-off energy."]}, "run_times": {"this_property": ["r²SCAN single point, 2 runs (6 atoms): 11 s (60 k-points) and 11 s (243 k-points) on 4 vCPUs (Intel Xeon).", "r²SCAN single point with band energies, 2 runs (6 atoms, 60 k-points): 14 s (bands at 33 k-points) and 25 s (bands at 106 k-points) on 4 vCPUs (Intel Xeon).", "r²SCAN+SOC single point with band energies (6 atoms, 60 k-points, with a search for the band edges over many further k-points): 9 s on 16 vCPUs (Intel Xeon).", "Together these used 6.5 vCPU-minutes."]}}